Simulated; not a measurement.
{"property": "core-level binding energies and their shifts (XPS)", "surface": "bare AlN(10-10)", "species": "Hf(NEtMe)4 (tetrakis(ethylmethylamido)hafnium), after a reaction on the surface. It is split into C9H24HfN3 (bonded to the surface's Al and N) and C3H8N (bonded to the surface's Al). Within the adsorbate 1 Hf–N bond opened.", "structure_from": "r²SCAN+rVV10 in our DFT code relaxed it, after a search with a learned potential. That search was for the whole adsorbate and met this product on the way, so other products may lie lower, and the barrier to it wasn't calculated. In that functional it lies at -5.44 eV from the clean slab and the free adsorbate.", "series": ["Core levels of the products of the adsorption of compounds of Hf on bare AlN(10-10), changing the ligands", "Core levels of the products of the adsorption of Hf(NEtMe)4 on the bare nonpolar faces of hexagonal semiconductors, changing the compound"], "slab": "The slab was cut from the bulk crystal, with 4 bilayers and a bare, relaxed back. The lowest 2 are held. Its pattern was then repeated in a wider cell. Here its cell has 88 Al, 92 N, Hf, 12 C and 32 H in all, on 1.70 nm², which makes 0.59 of the added species per nm².", "definition": "A binding energy is the energy that takes one electron out of that atom's core shell, with the other electrons relaxed and the nuclei held, as in the main line of an X-ray photoelectron spectrum (XPS). It counts from the clean face's vacuum level, with the substrate's own lines held where they are on the clean face, as spectra are aligned in practice. A measured spectrum counts from the sample's Fermi level, and so lies several eV lower, so it's the distances between the lines here, the substrate's included, that compare with one. A shift is this line less the other, so that a positive one is a higher binding energy. Its initial-state part is the change in the depth of the shell's Kohn–Sham level without a hole, and its final-state part is the rest, which is negative where the hole is better screened. Satellites, multiplets and vibrations are left out.", "method": "Plane-wave PAW DFT in VASP 6.6.1, in r²SCAN, HSE06 and PBEsol, all on that one structure, with a cutoff of 450 eV, real-space projectors, Gaussian smearing of 0.05 eV, the Γ point, and the Coulomb kernel cut off across the vacuum. The PAW files are Al_GW, N_GW, Hf_sv_GW, C and H. Each energy is the difference of two self-consistent total energies, with and without the hole (ΔSCF). The hole is spherical and has no spin, and the rest of the core is frozen. The runs have no spin. The electron leaves the slab. Our own classical correction turns the thin slab, with a hole in every cell, into a thick solid with one hole. It treats the hole as a charge in a layered dielectric (after Komsa and Pasquarello, Phys. Rev. Lett. 110, 095505, 2013), whose permittivity is the slab's own answer to a field in r²SCAN. With a hole the bands' fillings are held, with few or no empty bands, so VASP's warnings of too few bands and of their order are expected. The energy is minimised until a step gains under 3 meV, or for at most 16 steps (twice, if those still gain over 30), in PBEsol from the ground state's orbitals, and then in each other functional from the last one's. That aims at the state which grows out of the ground state, though where the hole pulls an empty level down, electrons can drift into it. Charges are Bader's, from critic2, and count the hole's own. They're only a rough guide to a shift, since a hole makes its atom's basin swell, and the border between two atoms of one element moves easily. So a species' gain of Bader electrons overstates what the hole draws from the slab, most of all where its atom is bonded to the surface. A bond here is a distance within about 0.4 Å of the sum of two covalent radii.", "scale": "The calculation gives only differences, so each functional is made to match one measured line of each element, which no shift depends on: Hf 4f7/2 at 14.2 eV from the Fermi level in hafnium (as given by the X-Ray Data Booklet), with HSE06 made to match r²SCAN on HfCl4 gas instead; N 1s at 405.52 eV in NH3 gas (as given by Jana and Herbert, 2023); C 1s at 290.84 eV in CH4 gas (as given by Wang and Chong, 2025); Al 2p3/2 at 72.7 eV from the Fermi level in aluminium (as given by Preobrajenski et al., 2021), with HSE06 made to match r²SCAN on AlCl3 gas instead. ", "known_errors": "Our lab check was on OH, water and small molecules on oxides, half of them on TiO₂. r²SCAN missed 14 measured shifts between two lines of one element in one sample by 0.30 eV on average, or 11% of their mean size (HSE06 by 0.31 eV and PBEsol by 0.29 eV), and by 1.1 at most, and had the right sign in 14 of the 14 of 0.2 eV or more. It missed 4 distances between lines of unlike elements by 0.34 eV on average, or 0.16% (HSE06 by 0.26 eV and PBEsol by 0.53 eV), and by 0.5 at most. That met our own marks. It had no case like this one, with such a species on this sort of substrate, so these values' errors may be larger. A transition metal's own line in a compound is less sure: r²SCAN missed 6 measured shifts of Ti, Cr, Fe and Co between gases by 0.45 eV on average, or 18% (HSE06 by 0.30 eV). The scale of Hf and Al is set in a metallic crystal, and carries over to other materials less well. On such scales r²SCAN's binding energies of gases were off from measurements by -0.1 to +0.1 eV for Sn, -1.2 to -0.3 eV for Ti, -1.1 to -0.3 eV for Cr, +0.3 to +0.4 eV for Fe and +0.2 to +0.9 eV for Co (at most 0.3%), and no other element was tested. A distance between such a line and another element's has that error too, and shifts between like compounds should be surer. On the molecules by which we chose the PAW files, r²SCAN's shifts differed on average from those of all-electron PySCF, whose whole core relaxes, by 0.04 eV for Hf (2%; 3 molecules; 0.25 eV in the final-state part alone), 0.04 eV for N (1%; 8 molecules; 0.02 eV in the final-state part alone), 0.05 eV for C (1%; 10 molecules; 0.03 eV in the final-state part alone) and 0.15 eV for Al (6%; 6 molecules; 0.09 eV in the final-state part alone). In tests on a few insulators and semiconductors, a line moved by 0.03 eV on average and 0.16 at most with the holes twice as far apart, at the same coverage (21 holes, in PBEsol); by 0.03 eV on average and 0.10 at most with a thicker slab (9 holes, in PBEsol); by 0.01 eV on average and 0.08 at most with a finer k-mesh (15 holes, in PBEsol); by 0.03 eV on average and 0.13 at most with a cutoff of 600 eV and exact projectors (9 holes, in r²SCAN). Between our thin slabs of one compound, the distance of the substrate's own lines from each other varies by up to about 0.4 eV (0.7 in SrTiO₃). No shift of a surface species from a free molecule was checked against measurements, and such a one also has the error of the face's vacuum level. The lines are for this coverage, and include the field of the species in the other cells. In three PBEsol tests outside metals, a quarter of the coverage moved a line by 0.14 to 0.37 eV, or 14 to 27% of the species' change to the vacuum level. A line also depends on its structure: bonds 0.02 Å shorter moved one molecule's Hf 4f by 0.22 eV.", "not_calculated": "The lines of 2 further sorts of atom in or beside the species.", "substrate": {"about": "Its own lines are of a hole on one atom near the clean slab's middle, which is only 4 Å under its outermost atoms, moved by their initial-state shifts to the mean of that element's atoms there.", "binding_energy_eV": {"Al 2p3/2": {"r²SCAN": 77.53, "HSE06": 77.4, "PBEsol": 77.48}, "N 1s": {"r²SCAN": 401.11, "HSE06": 401.12, "PBEsol": 401.35}}, "electronic_permittivity_in_the_slab's_middle_in_r²SCAN": 4.3, "change_of_the_vacuum_level_from_the_clean_face's_in_r²SCAN_eV": -0.97}, "lines": [{"line": "Hf 4f7/2", "atom": "Hf1", "which_is": "Hf in C9H24HfN3, bonded to 3 N, and to 2 N of the surface", "atoms_like_it_with_itself": 1, "bond_lengths_ang": {"N": [2.07, 2.35, 2.4], "surface N": [2.14, 2.25]}, "height_over_the_clean_face's_outermost_heavy_atom_ang": 1.8, "binding_energy_eV": {"r²SCAN": 21.29, "HSE06": 21.29, "PBEsol": 20.96}, "shifts": [{"from": "free Hf(NEtMe)4's Hf bonded to 4 N", "eV": {"r²SCAN": 1.15, "HSE06": 1.17, "PBEsol": 1.1}, "initial-state_part_in_r²SCAN_eV": 2.4, "final-state_part_in_r²SCAN_eV": -1.25}], "in_r²SCAN": {"bader_charge_without_and_with_the_hole_e": [2.35, 2.26], "species'_gain_of_bader_electrons_with_the_hole": 0.47, "correction_for_the_hole's_images_already_included_eV": 2.3}}, {"line": "N 1s", "atom": "N2", "which_is": "N in C9H24HfN3, bonded to 2 C and Hf, and to Al of the surface", "atoms_like_it_with_itself": 2, "bond_lengths_ang": {"C": [1.47, 1.48], "Hf": [2.35], "surface Al": [1.92]}, "height_over_the_clean_face's_outermost_heavy_atom_ang": 1.9, "binding_energy_eV": {"r²SCAN": 403.54, "HSE06": 403.57, "PBEsol": 403.7}, "shifts": [{"from": "the substrate's own line", "eV": {"r²SCAN": 2.43, "HSE06": 2.45, "PBEsol": 2.35}, "initial-state_part_in_r²SCAN_eV": 2.02, "final-state_part_in_r²SCAN_eV": 0.41}, {"from": "free Hf(NEtMe)4's N bonded to 2 C and Hf", "eV": {"r²SCAN": 0.79, "HSE06": 0.76, "PBEsol": 0.76}, "initial-state_part_in_r²SCAN_eV": 1.73, "final-state_part_in_r²SCAN_eV": -0.94}], "in_r²SCAN": {"bader_charge_without_and_with_the_hole_e": [-1.44, -1.29], "species'_gain_of_bader_electrons_with_the_hole": 0.21, "range_of_the_like_atoms'_initial-state_shifts_from_this_one_eV": [0.0, 0.1], "correction_for_the_hole's_images_already_included_eV": 2.29}}, {"line": "C 1s", "atom": "C3", "which_is": "C in C9H24HfN3, bonded to 3 H and N", "atoms_like_it_with_itself": 1, "bond_lengths_ang": {"H": [1.08, 1.09, 1.1], "N": [1.47]}, "height_over_the_clean_face's_outermost_heavy_atom_ang": 2.7, "binding_energy_eV": {"r²SCAN": 290.24, "HSE06": 290.22, "PBEsol": 290.22}, "shifts": [{"from": "free Hf(NEtMe)4's C bonded to 3 H and N (the mean of 4 such atoms, at 290.79 eV in r²SCAN, which lie from 290.73 to 290.92)", "eV": {"r²SCAN": -0.54, "HSE06": -0.59, "PBEsol": -0.54}, "initial-state_part_in_r²SCAN_eV": 0.46, "final-state_part_in_r²SCAN_eV": -1.0}], "in_r²SCAN": {"bader_charge_without_and_with_the_hole_e": [0.32, -0.78], "species'_gain_of_bader_electrons_with_the_hole": 0.17, "correction_for_the_hole's_images_already_included_eV": 2.34}}, {"line": "C 1s", "atom": "C4", "which_is": "C in C9H24HfN3, bonded to 3 H and N", "atoms_like_it_with_itself": 2, "bond_lengths_ang": {"H": [1.09, 1.1, 1.1], "N": [1.45]}, "height_over_the_clean_face's_outermost_heavy_atom_ang": 4.9, "binding_energy_eV": {"r²SCAN": 290.95, "HSE06": 290.94, "PBEsol": 290.94}, "shifts": [{"from": "free Hf(NEtMe)4's C bonded to 3 H and N (the mean of 4 such atoms, at 290.79 eV in r²SCAN, which lie from 290.73 to 290.92)", "eV": {"r²SCAN": 0.16, "HSE06": 0.12, "PBEsol": 0.18}, "initial-state_part_in_r²SCAN_eV": 1.03, "final-state_part_in_r²SCAN_eV": -0.87}], "in_r²SCAN": {"bader_charge_without_and_with_the_hole_e": [0.44, -0.75], "species'_gain_of_bader_electrons_with_the_hole": 0.22, "range_of_the_like_atoms'_initial-state_shifts_from_this_one_eV": [0.0, 0.55], "correction_for_the_hole's_images_already_included_eV": 2.57}}, {"line": "N 1s", "atom": "N5", "which_is": "N in C3H8N, bonded to 2 C, and to Al of the surface", "atoms_like_it_with_itself": 1, "bond_lengths_ang": {"C": [1.45, 1.49], "surface Al": [1.89]}, "height_over_the_clean_face's_outermost_heavy_atom_ang": 2.0, "binding_energy_eV": {"r²SCAN": 402.74, "HSE06": 402.71, "PBEsol": 402.91}, "shifts": [{"from": "the substrate's own line", "eV": {"r²SCAN": 1.63, "HSE06": 1.59, "PBEsol": 1.56}, "initial-state_part_in_r²SCAN_eV": 1.3, "final-state_part_in_r²SCAN_eV": 0.33}, {"from": "free Hf(NEtMe)4's N bonded to 2 C and Hf", "eV": {"r²SCAN": -0.02, "HSE06": -0.1, "PBEsol": -0.02}, "initial-state_part_in_r²SCAN_eV": 1.01, "final-state_part_in_r²SCAN_eV": -1.03}], "in_r²SCAN": {"bader_charge_without_and_with_the_hole_e": [-1.44, -1.28], "species'_gain_of_bader_electrons_with_the_hole": 0.19, "correction_for_the_hole's_images_already_included_eV": 2.29}}, {"line": "N 1s", "atom": "N6", "which_is": "N in C9H24HfN3, bonded to 2 C and Hf", "atoms_like_it_with_itself": 1, "bond_lengths_ang": {"C": [1.45, 1.46], "Hf": [2.07]}, "height_over_the_clean_face's_outermost_heavy_atom_ang": 3.8, "binding_energy_eV": {"r²SCAN": 402.89, "HSE06": 402.88, "PBEsol": 403.08}, "shifts": [{"from": "the substrate's own line", "eV": {"r²SCAN": 1.78, "HSE06": 1.76, "PBEsol": 1.73}, "initial-state_part_in_r²SCAN_eV": 1.41, "final-state_part_in_r²SCAN_eV": 0.37}, {"from": "free Hf(NEtMe)4's N bonded to 2 C and Hf", "eV": {"r²SCAN": 0.14, "HSE06": 0.07, "PBEsol": 0.14}, "initial-state_part_in_r²SCAN_eV": 1.12, "final-state_part_in_r²SCAN_eV": -0.98}], "in_r²SCAN": {"bader_charge_without_and_with_the_hole_e": [-1.28, -1.21], "species'_gain_of_bader_electrons_with_the_hole": 0.26, "correction_for_the_hole's_images_already_included_eV": 2.47}}, {"line": "C 1s", "atom": "C7", "which_is": "C in C9H24HfN3, bonded to 2 H, N and C", "atoms_like_it_with_itself": 3, "bond_lengths_ang": {"H": [1.09, 1.09], "N": [1.48], "C": [1.54]}, "height_over_the_clean_face's_outermost_heavy_atom_ang": 2.4, "binding_energy_eV": {"r²SCAN": 290.82, "HSE06": 290.82, "PBEsol": 290.81}, "shifts": [{"from": "free Hf(NEtMe)4's C bonded to 2 H, N and C", "eV": {"r²SCAN": 0.0, "HSE06": -0.04, "PBEsol": -0.03}, "initial-state_part_in_r²SCAN_eV": 1.24, "final-state_part_in_r²SCAN_eV": -1.24}], "in_r²SCAN": {"bader_charge_without_and_with_the_hole_e": [0.32, -0.78], "species'_gain_of_bader_electrons_with_the_hole": 0.17, "range_of_the_like_atoms'_initial-state_shifts_from_this_one_eV": [-0.06, 0.03], "correction_for_the_hole's_images_already_included_eV": 2.32}}, {"line": "C 1s", "atom": "C8", "which_is": "C in C9H24HfN3, bonded to 3 H and C", "atoms_like_it_with_itself": 3, "bond_lengths_ang": {"H": [1.09, 1.09, 1.1], "C": [1.52]}, "height_over_the_clean_face's_outermost_heavy_atom_ang": 2.6, "binding_energy_eV": {"r²SCAN": 290.15, "HSE06": 290.15, "PBEsol": 290.11}, "shifts": [{"from": "free Hf(NEtMe)4's C bonded to 3 H and C", "eV": {"r²SCAN": 0.05, "HSE06": 0.03, "PBEsol": 0.01}, "initial-state_part_in_r²SCAN_eV": 1.34, "final-state_part_in_r²SCAN_eV": -1.29}], "in_r²SCAN": {"bader_charge_without_and_with_the_hole_e": [-0.03, -1.14], "species'_gain_of_bader_electrons_with_the_hole": 0.16, "range_of_the_like_atoms'_initial-state_shifts_from_this_one_eV": [-0.29, 0.33], "correction_for_the_hole's_images_already_included_eV": 2.32}}, {"line": "C 1s", "atom": "C9", "which_is": "C in C3H8N, bonded to 3 H and N", "atoms_like_it_with_itself": 1, "bond_lengths_ang": {"H": [1.09, 1.09, 1.12], "N": [1.45]}, "height_over_the_clean_face's_outermost_heavy_atom_ang": 2.4, "binding_energy_eV": {"r²SCAN": 290.32, "HSE06": 290.31, "PBEsol": 290.29}, "shifts": [{"from": "free Hf(NEtMe)4's C bonded to 3 H and N (the mean of 4 such atoms, at 290.79 eV in r²SCAN, which lie from 290.73 to 290.92)", "eV": {"r²SCAN": -0.47, "HSE06": -0.5, "PBEsol": -0.47}, "initial-state_part_in_r²SCAN_eV": 0.8, "final-state_part_in_r²SCAN_eV": -1.27}], "in_r²SCAN": {"bader_charge_without_and_with_the_hole_e": [0.33, -0.78], "species'_gain_of_bader_electrons_with_the_hole": 0.16, "correction_for_the_hole's_images_already_included_eV": 2.31}}, {"line": "Al 2p3/2", "atom": "Al10", "which_is": "surface Al bonded to 3 N, and to N of the species", "atoms_like_it_with_itself": 3, "bond_lengths_ang": {"N": [1.88, 1.89, 1.95], "species N": [1.89]}, "height_over_the_clean_face's_outermost_heavy_atom_ang": 0.1, "binding_energy_eV": {"r²SCAN": 77.97, "HSE06": 77.85, "PBEsol": 77.87}, "shifts": [{"from": "the substrate's own line", "eV": {"r²SCAN": 0.43, "HSE06": 0.45, "PBEsol": 0.39}, "initial-state_part_in_r²SCAN_eV": 0.39, "final-state_part_in_r²SCAN_eV": 0.04}], "in_r²SCAN": {"bader_charge_without_and_with_the_hole_e": [2.4, 2.65], "range_of_the_like_atoms'_initial-state_shifts_from_this_one_eV": [-0.33, 0.01], "correction_for_the_hole's_images_already_included_eV": 2.17}}, {"line": "N 1s", "atom": "N11", "which_is": "surface N bonded to 3 Al, and to Hf of the species", "atoms_like_it_with_itself": 1, "bond_lengths_ang": {"Al": [1.88, 1.89, 1.9], "species Hf": [2.14]}, "height_over_the_clean_face's_outermost_heavy_atom_ang": 0.0, "binding_energy_eV": {"r²SCAN": 400.94, "HSE06": 400.98, "PBEsol": 401.2}, "shifts": [{"from": "the substrate's own line", "eV": {"r²SCAN": -0.17, "HSE06": -0.14, "PBEsol": -0.15}, "initial-state_part_in_r²SCAN_eV": -0.03, "final-state_part_in_r²SCAN_eV": -0.14}], "in_r²SCAN": {"bader_charge_without_and_with_the_hole_e": [-2.19, -1.66], "correction_for_the_hole's_images_already_included_eV": 2.18}}, {"line": "N 1s", "atom": "N12", "which_is": "surface N bonded to 3 Al, and to Hf of the species", "atoms_like_it_with_itself": 1, "bond_lengths_ang": {"Al": [1.89, 1.95, 1.97], "species Hf": [2.25]}, "height_over_the_clean_face's_outermost_heavy_atom_ang": 0.2, "binding_energy_eV": {"r²SCAN": 401.19, "HSE06": 401.24, "PBEsol": 401.44}, "shifts": [{"from": "the substrate's own line", "eV": {"r²SCAN": 0.08, "HSE06": 0.12, "PBEsol": 0.08}, "initial-state_part_in_r²SCAN_eV": 0.37, "final-state_part_in_r²SCAN_eV": -0.29}], "in_r²SCAN": {"bader_charge_without_and_with_the_hole_e": [-2.22, -1.69], "correction_for_the_hole's_images_already_included_eV": 2.17}}], "agreement_of_the_functionals": {"shifts_whose_sign_they_agree_on": 10, "shifts_whose_sign_they_disagree_on": 0, "other_shifts_within_0.1_eV_of_zero_in_one_or_more": 5, "their_mean_span": "0.06 eV, or 8% of the shifts' mean size"}, "clean_face's_top_atoms'_binding_energies_in_r²SCAN_eV": ["N bonded to 3 Al, 0.0 Å deep: 400.17", "Al bonded to 3 N, 0.2 Å deep: 78.31", "Al bonded to 4 N, 0.8 Å deep: 77.14", "N bonded to 4 Al, 0.8 Å deep: 401.69"], "structure": {"about": "In Å, with z along the outward normal. The atoms with lines are numbered, and the rest of the species and the slab's nearest atoms follow.", "cell_ang": [[13.624, 0.0, 0.0], [-4.855, 12.462, 0.0], [0.0, 0.0, 26.0]], "atoms": ["Hf1 0.00 0.00 0.00", "N2 2.33 0.25 0.16", "C3 2.97 1.29 0.96", "C4 0.46 -0.82 3.15", "N5 0.15 2.95 0.22", "N6 -0.15 -0.08 2.07", "C7 2.78 -1.06 0.68", "C8 0.31 -3.99 0.83", "C9 -1.18 3.38 0.61", "Al10 0.16 2.62 -1.64", "N11 0.85 -0.90 -1.74", "N12 -1.13 1.16 -1.56", "C 0.79 5.22 1.24", "C 1.15 3.77 0.96", "H 0.54 5.77 0.32", "H -0.03 5.34 1.95", "H 1.67 5.70 1.67", "H 1.37 3.28 1.92", "H 2.06 3.80 0.37", "H -1.96 2.75 0.19", "H -1.31 3.46 1.69", "H -1.42 4.42 0.25", "C 4.29 -1.33 0.61", "H 4.83 -0.96 1.48", "H 4.80 -0.81 -0.22", "H 4.46 -2.41 0.57", "H 2.27 -1.86 0.14", "H 2.50 -1.13 1.74", "H 2.53 1.35 1.96", "H 2.90 2.25 0.47", "H 4.05 1.09 1.06", "C -0.81 1.79 3.60", "C -1.23 0.76 2.56", "H 0.01 2.41 3.22", "H -0.47 1.31 4.52", "H -1.65 2.44 3.86", "H -2.02 0.12 3.01", "H -1.71 1.27 1.72", "H 1.00 -1.69 2.79", "H -0.30 -1.18 3.87", "H 1.17 -0.21 3.73", "C -0.90 -3.10 1.09", "N -1.19 -2.09 0.03", "C -2.50 -1.53 0.44", "H 0.01 -4.86 0.23", "H 0.69 -4.40 1.77", "H 1.13 -3.47 0.34", "H -0.78 -2.57 2.04", "H -1.78 -3.74 1.19", "H -2.68 -0.54 -0.03", "H -2.52 -1.32 1.51", "H -3.34 -2.19 0.20", "Al -0.62 -0.25 -2.72", "N -0.48 4.11 -2.59", "Al 1.51 -2.48 -2.55", "N 1.64 1.88 -2.55", "Al 2.31 0.32 -1.77", "Al -2.66 2.00 -2.48", "Al -1.44 -3.04 -1.72", "Al 4.29 -2.01 -1.95", "Al -3.59 -0.93 -2.02", "Al -2.07 4.76 -1.93", "Al 0.65 -5.39 -1.96", "N 2.41 4.72 -1.79", "N 2.99 -3.20 -1.77", "N 0.28 6.99 -1.77", "N -4.88 -2.11 -1.79", "N -3.34 3.53 -1.76", "N 6.66 0.18 -1.77", "N 3.78 -0.39 -2.63", "N -0.60 -6.62 -1.76", "N 4.53 2.45 -1.78", "Al 0.90 5.44 -2.54", "N -2.00 -1.51 -2.69", "Al 5.17 0.91 -2.55", "N -2.72 -4.32 -1.74"]}, "run_times": ["the ground state of a slab in VASP, in PBEsol and then r²SCAN and then HSE06, with its answer to a field (225 atoms): 3,466 s on 16 vCPUs (AMD EPYC).", "a core hole of a slab in VASP, in PBEsol and then r²SCAN and then HSE06, 12 runs (225 atoms): 2,105 to 3,474 s each on 16 vCPUs (AMD EPYC, Intel Xeon)."]}